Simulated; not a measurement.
{"formula": "VWMo2", "space_group": "P4/mmm", "property": "relaxed structure and formation energy", "method": {"name": "r²SCAN", "program": "dft", "known_error": "On alloys and other crystals with few anions or none in our tests, it missed measured formation enthalpies by 0.05 eV per atom and volumes by 1.5% on average. Its competing phases and elements may have used any of our builds. Put on one zero, their energies agreed within 0.13 meV per atom in nine of ten, but about one magnetic run in fifty ended in another state."}, "notes": ["A learned potential took the relaxation's first steps, and DFT finished it. No distortion of lower symmetry was looked for, except any that an order of spins or orbitals brings, so the crystal may be unstable against one.", "The values with spin–orbit coupling rest on a further run, with no atom moved. All the others leave it out.", "The hull is built from a list of measured and predicted phases of these elements, in the same method. Most of those were relaxed by a learned potential and then loosely by DFT, which in a few left the potential's cell as it was.", "In our tests the cohesive energies of 22 transition metals missed by 0.4 eV per atom on average, and a compound carries its elements' errors in proportion.", "The states at the Fermi level are averaged over about 0.1 eV.", "The formation energy is relative to bcc V, bcc W and bcc Mo."], "caution": "Some of these results are doubtful; see the notes after them.", "structure": {"cell": {"a": 3.113, "c": 6.219}, "sites": [["V", "1a", 0, 0, 0], ["W", "1b", 0, 0, 0.5], ["Mo", "2h", 0.5, 0.5, 0.2447]], "relaxed_in": "r²SCAN", "before_relaxation": {"source": "a calculated one from the Open Quantum Materials Database", "space_group": "P4/mmm", "cell": {"a": 3.123, "c": 6.233}, "sites": [["V", "1a", 0, 0, 0], ["W", "1b", 0, 0, 0.5], ["Mo", "2h", 0.5, 0.5, 0.2435]]}}, "values": {"formation_energy_eV_per_atom": -0.102, "energy_above_hull_meV_per_atom": 9, "cohesive_energy_eV_per_atom": 6.08, "band_gap_eV": 0.0, "states_at_fermi_level_per_eV_per_atom": 0.45, "unenhanced_sommerfeld_coefficient_mJ_per_K2_per_mol_of_atoms": 1.06, "density_g_per_cm3": 11.76, "volume_Å3_per_atom": 15.07, "magnetic_order": "none", "formation_energy_with_spin_orbit_eV_per_atom": -0.096, "band_gap_with_spin_orbit_eV": 0.0, "states_at_fermi_level_with_spin_orbit_per_eV_per_atom": 0.45, "dimensions_of_bonding": 3, "is_polar": false, "nearest_neighbours_Å": {"V–Mo": 2.68, "W–Mo": 2.71}, "neighbours": {"V": "8 Mo at 2.68 Å, 2 W at 3.11 Å and 4 V at 3.11 Å", "W": "8 Mo at 2.71 Å, 2 V at 3.11 Å and 4 W at 3.11 Å", "Mo": "4 V at 2.68 Å, 4 W at 2.71 Å and 6 Mo (1 at 3.04, 4 at 3.11 and 1 at 3.18 Å)"}, "lowest_mixture_of_other_formulas": [{"formula": "V2W3Mo4", "space_group": "P-3m1", "share_of_atoms": 0.75, "formation_energy_eV_per_atom": -0.103, "structure_is_by_analogy": true}, {"formula": "VMo2", "space_group": "I4/mmm", "share_of_atoms": 0.25, "formation_energy_eV_per_atom": -0.131, "structure_is_from": "Alexandria"}], "energy_above_that_mixture_meV_per_atom": 8}, "notes_on_the_results": {"notes": ["The crystal lies 9 meV per atom above another structure of this formula, one from OQMD in space group Fm-3m. That structure has a formation energy of −0.111 eV per atom and 15.1 Å³ per atom, and is listed with 4 atoms in its primitive cell. On its own mesh of k-points, that structure's gap is zero in r²SCAN.", "No lower state came from starting with parallel or opposed spins."]}, "run_times": {"relaxation_and_ground_state": ["The learned potential PET-OMat, first guess at the structure, which DFT may not use (4 atoms): 10 s on 4 vCPUs (AMD EPYC).", "r²SCAN single point, 9 runs: from 4 s (4 atoms, 512 k-points, light settings) to 16 s (8 atoms, 256 k-points, spin-polarised, light settings) on 4 vCPUs (AMD EPYC), summing to 88 s.", "r²SCAN relaxation (4 atoms, 576 k-points, 5 steps): 10 s on 4 vCPUs (AMD EPYC).", "r²SCAN relaxation (4 atoms, 3,388 k-points, 6 steps): 11 s on 16 vCPUs (AMD EPYC).", "r²SCAN single point with band energies (4 atoms, 810 k-points, bands at 325 k-points): 8 s on 4 vCPUs (AMD EPYC).", "r²SCAN single point with density of states (4 atoms, 2,250 k-points): 13 s on 4 vCPUs (AMD EPYC).", "r²SCAN+SOC single point with density of states (4 atoms, 2,250 k-points): 19 s on 16 vCPUs (AMD EPYC).", "Together these used 17 vCPU-minutes."]}}